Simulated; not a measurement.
{"material": "amorphous SiO₂/largely crystalline HfO₂ with an oxide layer of 50% La and 50% Nb, at 10.9×10¹⁴ cations/cm²", "family": "thinner and thicker dipole layers between amorphous silica and largely crystalline hafnia", "design": {"dopant": "La", "codopant": "Nb", "share": 50, "cations": 12}, "added_cations_1e14_per_cm2": {"La": 5.44, "Nb": 5.44}, "method": "Learned potentials made this structure. NEP89 quenched the two films, and PET-MAD relaxed them, and then, with every mass set to 25 u, melted the middle of the stack at 5000 K, held it at 3200 K for 4.5 ps, cooled it to 1400 K in 9 ps and then to 100 K, and relaxed it. r²SCAN at 500 eV (PAW, Γ point, dipole correction) then relaxed it for up to 12 steps, towards 0.12 eV/Å. Atoms tagged 0 stayed where the potentials put them, and those tagged 2 moved as one body. The undoped stacks' and crystalline oxides' values were calculated beforehand in the DFT code, with the same PAW files. A threshold shift is the vacuum step of a blank, which is the same stack with a layer of HfO₂, less this stack's. The blank's layer has as many cations as this one. What HSE06 adds to the blank is taken from a blank with eight. No cell was tested for whether bonds still join the silica to the hafnia.", "check_against_measurements": "At this dose the method failed its check. With La, Al and Y, mean shifts from the blank were 0.37 V off, where predicting no shift gives 0.29, though the three came out in the measured order. From the stack with no layer, which wasn't the check's zero, they were 0.20 V off. The measured values were interpolated or scaled from other doses, and the other elements and quantities are unchecked at this one. Measured with La alone, in other stacks: −55 mV for each 10¹⁴/cm² (Suarez-Segovia et al., IEEE Electron Device Letters), and −0.35 V from a cap of unknown dose (Sato et al., VLSI Symposium 2008). No measured shift was compared for Nb.", "limits": "There is no silicon channel, gate metal or fixed charge, and the layer was put at the interface by hand. The potentials have no explicit long-range electrostatics. PET-MAD's energies favour large dipoles more than r²SCAN's do, so it probably exaggerates differences between layers. The slab's free faces can set its gap. The melt's height is fixed by an assumed volume for each oxide, which the added thickness mostly repeats.", "note": "This is one small glass. Its step scatters from glass to glass by 0.6 to 1.2 V, depending on the layer, so only the mean of many is a prediction. A state's shares are as the DFT code divides it among the atoms, and another division would give other shares.", "zero_of_the_shifts": "The blank only adds HfO₂ to HfO₂, which should shift nothing, yet its vacuum step lies 0.41 ± 0.05 V from that of the stack with no layer, for an unknown cause. So the zero of these shifts is unsure by about that much, and those from the blank were mostly more negative than the measured ones.", "threshold_shift_of_all_cells_V": {"mean": -0.447, "standard_error": 0.075, "cells": 128, "mean_from_the_stack_with_no_layer": -0.037}, "r2SCAN": {"vacuum_step_hafnia_less_silica_eV": -1.829, "slab_gap_eV": 2.796, "highest_filled_state_shares": {"O": 0.95, "Si": 0.01, "Hf": 0.01, "La": 0.03, "Nb": 0.0}, "lowest_empty_state_shares": {"O": 0.33, "Si": 0.0, "Hf": 0.08, "La": 0.01, "Nb": 0.59}, "threshold_shift_V": 0.112, "largest_force_left_eV_per_angstrom": 0.169, "dopants": {"La": {"effective_coordination_number": 4.89, "oxygen_bond_angstrom": 2.434, "share_of_its_oxygens_on_Si": 0.43, "share_of_its_oxygens_on_Hf": 0.43}, "Nb": {"effective_coordination_number": 4.55, "oxygen_bond_angstrom": 1.924, "share_of_its_oxygens_on_Si": 0.03, "share_of_its_oxygens_on_Hf": 0.8}}, "Si_O_Si_bridges": 43, "oxygens_on_one_Si": 10, "O_O_bonds": 0}, "structure_from_the_learned_potentials": {"cell_angstrom": [10.5, 10.5, 31.0], "elements": "O O Si O O O O O O Si Si Si Si O O Si O Si O O O Si Si O O Si O O Si O O O O Si O Si Si O O Si O O O O O O O O Si O O O Si O O O O Si Si Si Si O Si Si O O O O O Si O O Hf O O Hf O Hf Hf O O O Hf Hf O O Hf O Hf O Hf O O O Hf O Hf O O O O O Hf O O O O O O O O O O O O O O O O Hf O O Hf Hf O O O Hf O O Hf Hf O O O Hf O O Hf Hf O Hf Hf Hf O La O O O O O O O O O O O O Nb O O O La O O Nb Nb O O La O La Nb Nb O Nb La La O O", "tags": "110010010100100011101110111010101001111001101001011001010110000100111010212121212121211122222212111112212222111211112111111211222211222212212122111111111111111111111111111111111111", "positions_angstrom": [[1.438, 1.066, 12.8], [4.589, 8.201, 9.822], [0.344, 5.976, 6.072], [9.718, 9.804, 5.26], [8.007, 6.287, 13.162], [4.152, 6.838, 7.759], [7.251, 0.693, 5.145], [8.775, 4.954, 11.05], [0.529, 8.757, 7.379], [6.654, 10.441, 11.241], [0.458, 9.596, 8.751], [3.5, 6.407, 6.332], [7.663, 6.764, 14.701], [6.832, 5.11, 6.622], [0.654, 3.058, 7.803], [5.507, 4.121, 6.49], [6.757, 10.374, 9.634], [9.376, 9.147, 11.102], [0.978, 6.523, 13.512], [6.113, 8.684, 7.764], [1.517, 2.231, 10.323], [6.182, 4.266, 9.213], [8.274, 6.392, 11.593], [4.323, 5.068, 5.875], [2.641, 9.116, 12.746], [1.298, 9.949, 13.009], [5.14, 5.111, 10.088], [5.189, 3.599, 7.998], [0.435, 2.116, 9.124], [5.562, 2.706, 5.618], [7.34, 5.361, 15.526], [8.28, 10.356, 7.348], [5.225, 4.053, 12.422], [6.818, 10.139, 8.031], [4.544, 0.043, 5.228], [1.929, 2.374, 11.894], [4.401, 5.184, 11.521], [8.155, 10.007, 11.764], [9.502, 9.441, 9.531], [5.759, 1.071, 5.782], [3.595, 9.379, 7.379], [6.371, 7.7, 14.703], [7.019, 3.192, 10.103], [9.48, 6.137, 7.001], [5.896, 9.039, 17.803], [8.721, 3.647, 7.352], [3.735, 7.748, 5.37], [1.549, 8.841, 9.667], [0.486, 8.895, 5.745], [9.534, 2.568, 9.817], [6.989, 7.128, 10.86], [1.92, 6.02, 6.55], [4.563, 8.34, 8.183], [8.611, 2.63, 12.286], [1.916, 9.595, 5.3], [7.42, 5.349, 8.876], [0.292, 7.362, 5.175], [5.538, 7.799, 11.1], [5.011, 2.368, 12.512], [8.717, 0.44, 5.876], [3.476, 9.358, 5.75], [0.119, 4.393, 5.593], [10.071, 3.192, 6.587], [8.499, 3.32, 10.858], [9.642, 1.796, 5.875], [0.574, 0.648, 8.375], [5.71, 9.236, 11.859], [2.831, 5.196, 11.378], [4.695, 6.768, 12.05], [8.234, 5.179, 7.489], [6.009, 1.318, 11.746], [5.866, 0.78, 7.378], [6.625, 5.8, 24.329], [3.137, 8.163, 22.155], [4.876, 6.914, 24.038], [8.523, 9.235, 21.838], [6.623, 4.427, 25.801], [4.981, 4.091, 21.817], [1.377, 3.137, 25.429], [4.052, 4.271, 17.312], [3.127, 4.428, 25.8], [4.739, 7.805, 20.238], [8.376, 8.387, 25.425], [4.574, 0.162, 17.841], [1.378, 9.642, 23.842], [0.396, 8.63, 17.222], [6.682, 1.462, 20.578], [10.124, 0.268, 22.145], [3.124, 5.8, 24.326], [3.125, 9.677, 25.801], [10.126, 0.554, 24.325], [10.126, 4.43, 25.802], [3.126, 1.987, 25.855], [6.626, 7.236, 25.854], [1.366, 9.24, 21.711], [1.377, 4.391, 23.845], [1.381, 4.22, 21.649], [10.055, 5.382, 22.189], [3.293, 1.694, 18.49], [4.565, 0.244, 15.974], [4.78, 5.34, 20.219], [8.374, 4.392, 23.846], [8.376, 3.136, 25.428], [8.011, 7.798, 19.202], [10.126, 1.988, 25.853], [3.125, 7.236, 25.851], [4.876, 1.665, 24.038], [10.126, 7.239, 25.853], [8.317, 10.408, 20.175], [5.171, 2.848, 20.05], [8.381, 2.53, 20.109], [8.374, 9.641, 23.841], [3.25, 4.716, 14.567], [10.142, 8.214, 21.785], [1.44, 0.808, 16.57], [1.763, 7.946, 20.123], [8.375, 6.916, 24.037], [6.779, 3.053, 21.997], [6.57, 5.591, 22.155], [3.069, 1.505, 20.475], [3.121, 5.553, 22.238], [8.163, 5.211, 20.201], [8.389, 2.003, 17.538], [6.625, 0.551, 24.328], [6.677, 0.94, 18.511], [10.077, 3.008, 21.872], [10.125, 9.68, 25.794], [1.377, 8.387, 25.425], [4.875, 9.638, 23.844], [1.377, 1.668, 24.038], [6.583, 6.674, 20.31], [10.156, 1.478, 20.462], [4.877, 4.389, 23.843], [6.626, 1.986, 25.854], [6.626, 9.678, 25.8], [4.876, 8.384, 25.427], [3.107, 0.217, 22.147], [8.375, 1.667, 24.037], [3.125, 0.551, 24.329], [0.742, 7.736, 15.352], [1.375, 6.916, 24.036], [4.869, 9.323, 21.737], [10.125, 5.802, 24.329], [4.877, 3.136, 25.427], [1.17, 3.548, 12.701], [4.429, 8.942, 14.607], [6.667, 3.341, 17.555], [0.227, 9.575, 11.836], [10.232, 1.209, 18.437], [6.753, 8.259, 21.646], [0.734, 3.238, 15.236], [3.204, 3.033, 21.832], [4.845, 0.217, 20.249], [8.534, 10.235, 17.108], [9.445, 7.509, 11.306], [9.011, 7.278, 15.479], [2.965, 9.515, 18.13], [5.182, 2.108, 14.063], [8.518, 4.181, 21.699], [6.347, 5.858, 18.352], [3.538, 2.227, 11.87], [0.845, 5.709, 15.981], [1.851, 7.333, 11.334], [1.325, 2.686, 20.174], [8.266, 2.096, 15.646], [3.074, 6.799, 20.656], [5.368, 4.244, 18.532], [1.375, 0.11, 20.127], [1.923, 5.324, 20.064], [1.401, 3.107, 17.464], [2.649, 7.956, 15.448], [8.721, 5.745, 17.44], [1.472, 4.817, 14.334], [7.553, 9.515, 18.406], [6.584, 0.263, 22.209], [1.22, 10.134, 17.9], [5.477, 3.966, 15.203], [9.786, 1.819, 14.063], [0.498, 9.629, 14.364], [9.57, 3.679, 17.699]]}, "structure_after_r2SCAN": {"cell_angstrom": [10.5, 10.5, 31.0], "elements": "O O Si O O O O O O Si Si Si Si O O Si O Si O O O Si Si O O Si O O Si O O O O Si O Si Si O O Si O O O O O O O O Si O O O Si O O O O Si Si Si Si O Si Si O O O O O Si O O Hf O O Hf O Hf Hf O O O Hf Hf O O Hf O Hf O Hf O O O Hf O Hf O O O O O Hf O O O O O O O O O O O O O O O O Hf O O Hf Hf O O O Hf O O Hf Hf O O O Hf O O Hf Hf O Hf Hf Hf O La O O O O O O O O O O O O Nb O O O La O O Nb Nb O O La O La Nb Nb O Nb La La O O", "tags": "110010010100100011101110111010101001111001101001011001010110000100111010212121212121211122222212111112212222111211112111111211222211222212212122111111111111111111111111111111111111", "positions_angstrom": [[1.128, 1.214, 12.869], [4.546, 8.226, 9.827], [0.344, 5.976, 6.072], [9.718, 9.804, 5.26], [7.705, 6.451, 13.14], [4.152, 6.838, 7.759], [7.251, 0.693, 5.145], [8.686, 4.985, 11.161], [0.529, 8.757, 7.379], [6.646, 10.463, 11.21], [0.458, 9.596, 8.751], [3.5, 6.407, 6.332], [7.307, 7.003, 14.634], [6.832, 5.11, 6.622], [0.654, 3.058, 7.803], [5.507, 4.121, 6.49], [6.798, 10.356, 9.618], [9.368, 9.162, 11.126], [0.963, 6.73, 13.547], [6.113, 8.684, 7.764], [1.493, 2.212, 10.325], [6.184, 4.264, 9.212], [8.167, 6.455, 11.604], [4.323, 5.068, 5.875], [2.603, 9.412, 12.932], [1.15, 10.085, 13.08], [5.128, 5.097, 10.087], [5.189, 3.599, 7.998], [0.41, 2.121, 9.125], [5.562, 2.706, 5.618], [6.652, 5.702, 15.442], [8.28, 10.356, 7.348], [5.083, 4.01, 12.408], [6.818, 10.139, 8.031], [4.544, 0.043, 5.228], [1.797, 2.4, 11.908], [4.366, 5.215, 11.501], [8.158, 10.073, 11.762], [9.521, 9.416, 9.548], [5.759, 1.071, 5.782], [3.595, 9.379, 7.379], [6.254, 8.217, 14.642], [7.018, 3.203, 10.113], [9.48, 6.137, 7.001], [5.088, 9.574, 17.592], [8.721, 3.647, 7.352], [3.735, 7.748, 5.37], [1.591, 8.884, 9.643], [0.486, 8.895, 5.745], [9.533, 2.628, 9.851], [6.96, 7.174, 10.738], [1.92, 6.02, 6.55], [4.563, 8.34, 8.183], [8.549, 2.616, 12.319], [1.916, 9.595, 5.3], [7.43, 5.34, 8.879], [0.292, 7.362, 5.175], [5.535, 7.836, 11.086], [4.931, 2.321, 12.431], [8.717, 0.44, 5.876], [3.476, 9.358, 5.75], [0.119, 4.393, 5.593], [10.071, 3.192, 6.587], [8.472, 3.346, 10.899], [9.642, 1.796, 5.875], [0.574, 0.648, 8.375], [5.71, 9.267, 11.836], [2.8, 5.327, 11.353], [4.722, 6.782, 12.034], [8.234, 5.179, 7.489], [5.9, 1.339, 11.558], [5.866, 0.78, 7.378], [5.814, 6.122, 24.293], [2.311, 8.498, 22.128], [4.066, 7.236, 24.002], [7.673, 9.591, 21.76], [5.813, 4.749, 25.765], [4.184, 4.482, 21.75], [0.567, 3.458, 25.393], [3.478, 4.58, 17.236], [2.316, 4.749, 25.764], [3.943, 8.263, 20.209], [7.566, 8.709, 25.389], [3.815, 0.756, 17.856], [0.568, 9.964, 23.806], [-0.08, 8.909, 17.109], [5.906, 1.882, 20.57], [9.31, 0.599, 22.136], [2.314, 6.122, 24.29], [2.315, 9.999, 25.765], [9.315, 0.876, 24.289], [9.315, 4.752, 25.766], [2.316, 2.308, 25.819], [5.816, 7.558, 25.818], [0.529, 9.573, 21.678], [0.567, 4.713, 23.809], [0.573, 4.595, 21.612], [9.263, 5.739, 22.137], [2.522, 2.257, 18.522], [3.883, 1.068, 16.02], [3.977, 5.783, 20.168], [7.564, 4.714, 23.81], [7.566, 3.458, 25.392], [7.142, 8.375, 19.413], [9.316, 2.31, 25.817], [2.314, 7.558, 25.815], [4.066, 1.987, 24.002], [9.316, 7.561, 25.817], [7.486, 10.882, 20.189], [4.565, 3.372, 19.954], [7.62, 2.986, 20.109], [7.564, 9.963, 23.805], [3.056, 4.623, 14.49], [9.308, 8.574, 21.726], [0.458, 1.23, 16.453], [0.98, 8.334, 20.052], [7.565, 7.238, 24.001], [5.988, 3.404, 22.014], [5.748, 5.941, 22.133], [2.175, 1.855, 20.441], [2.317, 5.907, 22.191], [7.324, 5.623, 20.182], [7.798, 2.524, 17.604], [5.815, 0.873, 24.292], [5.971, 1.413, 18.447], [9.26, 3.358, 21.91], [9.315, 10.002, 25.758], [0.566, 8.708, 25.389], [4.065, 9.96, 23.808], [0.567, 1.99, 24.002], [5.763, 7.119, 20.36], [9.348, 1.839, 20.495], [4.066, 4.711, 23.807], [5.816, 2.308, 25.818], [5.816, 9.999, 25.764], [4.066, 8.706, 25.391], [2.304, 0.553, 22.113], [7.565, 1.989, 24.001], [2.315, 0.873, 24.293], [0.66, 7.849, 15.422], [0.565, 7.238, 24.0], [4.049, 9.738, 21.707], [9.314, 6.124, 24.293], [4.066, 3.457, 25.391], [1.131, 3.704, 12.585], [4.294, 9.463, 14.847], [6.202, 3.94, 17.621], [0.262, 9.562, 11.817], [9.389, 1.499, 18.491], [5.886, 8.618, 21.778], [0.264, 3.566, 15.073], [2.447, 3.383, 21.747], [4.074, 0.693, 20.22], [7.89, 10.388, 17.126], [9.368, 7.545, 11.389], [8.68, 7.252, 15.519], [2.171, 10.156, 18.089], [5.246, 1.94, 13.933], [7.708, 4.537, 21.654], [5.563, 6.45, 18.341], [3.392, 2.144, 11.981], [0.888, 5.85, 15.992], [2.038, 7.559, 11.383], [0.485, 3.068, 20.192], [7.706, 2.457, 15.713], [2.286, 7.193, 20.614], [4.722, 4.758, 18.485], [0.544, 0.481, 20.134], [1.145, 5.698, 20.022], [0.876, 3.803, 17.328], [2.494, 8.324, 15.609], [7.883, 6.116, 17.455], [1.325, 4.93, 14.154], [6.726, 9.981, 18.37], [5.762, 0.636, 22.177], [0.371, 10.547, 17.801], [5.229, 3.772, 15.211], [9.456, 1.826, 14.256], [0.278, 9.702, 14.369], [9.023, 4.135, 17.693]]}, "run_times": ["melt and quench of 2 cells with the learned potential PET-MAD, 64 runs (180 atoms): 2,250 to 5,180 s each on 4 vCPUs (AMD EPYC, Intel Xeon).", "r²SCAN relaxation, 128 runs (180 atoms): 137 to 967 s each on 16 vCPUs (AMD EPYC, Intel Xeon).", "HSE06 single point, 4 runs (180 atoms): 591 to 1,078 s each on 16 vCPUs (AMD EPYC, Intel Xeon)."]}